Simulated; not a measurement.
{"formula": "Ca2ZnIn2", "space_group": "C2/m", "property": "Bader charges", "method": {"name": "r²SCAN, with Bader's analysis of the density", "program": "our DFT code", "known_error": "In our tests on over 100 crystals, our DFT code's and VASP's mean charges of an element differed by 0.01 e in the median, and by about 0.3 e at most, in perchlorates, where our DFT code's match a calculation with all the electrons."}, "notes": ["Sites are numbered by element in the order of the structure's list, and are given only where an element's atoms differ by 0.05 e or more.", "A Bader charge is not an oxidation state: in a salt it's usually smaller, and in an alloy it also counts how the atoms share the space.", "Our own script averages the atoms' charges, and gives any maximum of the density on a bond between two like atoms of a non-metal or metalloid to those atoms.", "Electrons between the atoms, as in an electride, count as an atom's unless the density has a maximum there."], "values": {"mean_charges_e": {"Ca": 1.36, "Zn": -0.6, "In": -1.06}, "charges_of_unlike_sites_e": {"In1": -0.71, "In2": -1.4}, "mean_basin_volumes_Å3": {"Ca": 16.1, "Zn": 24.9, "In": 38.1}}, "structure": {"cell": {"a": 11.384, "b": 4.626, "c": 11.362, "beta": 116.92}, "sites": [["Ca", "4i", 0.0137, 0, 0.337], ["Ca", "4i", 0.187, 0, 0.1068], ["Zn", "4i", 0.2799, 0, 0.6587], ["In", "4i", 0.3508, 0, 0.4345], ["In", "4i", 0.4794, 0, 0.1205]], "relaxed_in": "r²SCAN", "starting_structure": "a calculated one from the Alexandria database"}, "ground_state": {"method": "r²SCAN", "program": "our DFT code", "energy_above_hull_meV_per_atom": 33, "magnetic_order": "none"}, "run_times": {"this_property": ["Our DFT code, r²SCAN single point with Bader charges (10 atoms, 450 k-points): 21 s on 16 vCPUs (AMD EPYC)."]}}